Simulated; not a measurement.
{"formula": "RbNpO2(CO3)", "space_group": "Pmn2_1", "property": "effective masses", "method": {"name": "r²SCAN without spin–orbit coupling or phonons, as the bare bands' conductivity masses, averaged over each edge's carriers at 300 K", "program": "The DFT code and BoltzTraP2 26.3.1"}, "notes": ["A carrier's mass is the harmonic mean over directions.", "The distance to the next band is the least at one k-point, among the states within 0.1 eV of the edge.", "A density-of-states mass is that of one band with both spins which would hold as many carriers.", "The moments are held in their order, which a real crystal may have lost at 300 K. Another order, even of nearly the same energy, can halve or double a heavy mass.", "Values are capped at 50 mₑ. A heavier mass is only rough, and the interpolation's noise can make it far too light.", "In reality an actinide's 5f bands are much changed by spin–orbit coupling and by correlation, which are left out, so the figures for any edge that is made of them are only a rough guide.", "Coordinates of k are in the reciprocal axes of the conventional cell.", "The remaining notes are on the crystal's structure and ground state.", "A partly filled 5f shell has several states in r²SCAN, and a calculation can end in one that is up to 0.1 eV per atom above the lowest, with another gap and another ranking of the magnetic orders.", "The ground state's moments on neptunium are the spins alone, without the orbital moments that spin–orbit coupling brings. The real moments on neptunium, and their order, may be quite different, or they may vanish.", "r²SCAN puts the filled 5f levels of neptunium too high and the empty ones too low, so the real gap may be much wider than r²SCAN's, as it was by 1.5 to 2 eV in our tests of three dioxides.", "r²SCAN can choose the wrong magnetic order, or give one to a crystal that really has none."], "caution": "Some of these results are doubtful; see the notes after them.", "values": {"electron_mass_mₑ": "over 50", "electron_masses_by_direction_mₑ": {"along b": "over 50", "along a": "over 50", "along c": "over 50"}, "electron_density_of_states_mass_mₑ": 24, "effective_density_of_conduction_states_at_300_K_per_cm3": 3e+21, "conduction_bottom_at": "zone-boundary point k = (0, 0.5, 0)", "distance_to_the_next_conduction_band_of_its_spin_eV": 0.0, "distance_to_the_conduction_bottom_of_the_other_spin_eV": 0.27, "hole_mass_mₑ": 12, "hole_masses_by_direction_mₑ": {"along b": 6.9, "along a": 9.9, "along c": "over 50"}, "hole_density_of_states_mass_mₑ": 7.5, "effective_density_of_valence_states_at_300_K_per_cm3": 5.1e+20, "valence_top_at": "zone-boundary point k = (0, 0.5, 0)", "distance_to_the_next_valence_band_of_its_spin_eV": 0.0, "distance_to_the_valence_top_of_the_other_spin_eV": 1.75}, "structure": {"cell": {"a": 4.933, "b": 4.408, "c": 13.068}, "sites": [["Rb", "2a", 0, 0.1135, 0], ["Np", "2a", 0, 0.6286, 0.275], ["C", "2a", 0, 0.7487, 0.777], ["O", "2a", 0, 0.4566, 0.7883], ["O", "2a", 0, 0.6117, 0.1351], ["O", "2a", 0, 0.6474, 0.4148], ["O", "4b", 0.2307, 0.8794, 0.7725]], "relaxed_in": "r²SCAN", "starting_structure": "a guess, made by putting other elements into another crystal's structure, and relaxing or resizing it with learned potentials"}, "ground_state": {"method": "r²SCAN", "program": "dft", "energy_above_hull_meV_per_atom": 0, "magnetic_order": "ferromagnetic", "kind_of_order_is_decided_in_this_method": false}, "notes_on_the_results": {"notes": ["Electrons, whose edge lies at the zone-boundary point k = (0, 0.5, 0): 97 mₑ along b, 140 along a and 9100 along c, with a harmonic mean of 170. Their density-of-states mass, that of one band with both spins which would hold as many carriers as all their valleys do, is 24.1 mₑ. Two bands of one spin meet at the edge, to within 5 meV. The other spin's edge lies about 0.27 eV higher.", "Holes, whose edge lies at the zone-boundary point k = (0, 0.5, 0): 6.90 mₑ along b, 9.86 along a and over 28000 along c, with a harmonic mean of 12.2. Their density-of-states mass, that of one band with both spins which would hold as many carriers as all their valleys do, is 7.48 mₑ. Two bands of one spin meet at the edge, to within 5 meV. The other spin's edge lies about 1.75 eV lower.", "The gap of these bands, 1.72 eV, is well under HSE06's, 3.97, so their edges may be other states than the real ones, or have other shapes.", "The remaining notes are on the crystal's structure and ground state.", "The magnetic order is undecided, since the lowest states are too close to rank with confidence."], "on_the_method": {"known_error": "We have no test on magnets or on bands as narrow as its electrons' and holes', whose masses depend strongly on the functional, and whose real carriers often hop as small polarons."}}, "run_times": {"this_property": ["r²SCAN single point with band energies, 5 runs (16 atoms, 168 k-points, spin-polarised): from 34 s (bands at 65 k-points) to 2.2 min (bands at 320 k-points) on 16 vCPUs, summing to 6.7 min.", "BoltzTraP2, band interpolation and Boltzmann transport (16 atoms, 10 bands, 93 irreducible k-points): 6 s on 4 vCPUs (Intel Xeon).", "Together these used 1.8 vCPU-hours."]}}